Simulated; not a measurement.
{"formula": "Ac2PuH8", "space_group": "Immm", "property": "relaxed structure and formation energy", "method": {"name": "r²SCAN", "program": "dft", "known_error": "On compounds of Pa to Cm in our tests, with or without rVV10, it missed over 50 measured formation enthalpies by 0.07 to 0.08 eV per atom and 147 volumes by 2.2% on average."}, "notes": ["A learned potential took the relaxation's first steps, and DFT finished it. No distortion of lower symmetry was looked for, except any that an order of spins or orbitals brings, so the crystal may be unstable against one.", "The values with spin–orbit coupling rest on a further run, with no atom moved and the spins started along c. All the others leave it out. With Pa to Cm we haven't tested the coupling's effect on the formation energy against measurement, and it can differ much between functionals and between programs.", "The hull is built from a list of measured and predicted phases of these elements, in the same method. Most of those were relaxed by a learned potential and then loosely by DFT, which in a few left the potential's cell as it was.", "In our tests the cohesive energies of Th to Cm missed by up to 1 eV per atom.", "The density takes Pu's mass number as 244.", "The formation energy leaves out zero-point energy, which matters with so much hydrogen.", "A label such as H1 counts that element's sites, in the structure's order.", "The formation energy is relative to fcc Ac, distorted δ-Pu (not its usual form, antiferromagnetic in r²SCAN, unlike the real metal) and H₂ molecules.", "Our list of phases has no other structure of this formula, so none was compared.", "A partly filled 5f shell has several states in r²SCAN, and a calculation can end in one that is up to 0.1 eV per atom above the lowest, with another gap and another ranking of the magnetic orders.", "The moments on plutonium are the spins alone, without the orbital moment, which opposes the spin and is usually as large or larger. The real moments on plutonium, and their order, may be quite different, or they may vanish. With five 5f electrons plutonium's real moment is about 1 μB at most, and with six it is zero, so a larger spin here doesn't mean a larger real moment.", "Actinium and plutonium have no stable isotopes, so this crystal is radioactive.", "With spin–orbit coupling a gap in r²SCAN is usually too narrow, so it needn't be nearer the real one than the gap without.", "r²SCAN can choose the wrong magnetic order, or give one to a crystal that really has none."], "structure": {"cell": {"a": 4.079, "b": 5.623, "c": 12.129}, "sites": [["Ac", "4i", 0, 0, 0.3294], ["Pu", "2a", 0, 0, 0], ["H", "4h", 0, 0.2561, 0.5], ["H", "4j", 0.5, 0, 0.1733], ["H", "8l", 0, 0.2523, 0.1515]], "relaxed_in": "r²SCAN", "before_relaxation": {"source": "a calculated one from the Alexandria database", "space_group": "Immm", "cell": {"a": 4.024, "b": 5.626, "c": 11.955}, "sites": [["Ac", "4i", 0, 0, 0.3303], ["Pu", "2a", 0, 0, 0], ["H", "4h", 0, 0.2589, 0.5], ["H", "4j", 0.5, 0, 0.1685], ["H", "8l", 0, 0.2504, 0.1514]]}}, "values": {"formation_energy_eV_per_atom": -0.628, "energy_above_hull_meV_per_atom": 37, "cohesive_energy_eV_per_atom": 3.26, "band_gap_eV": 0.14, "gap_is_direct": false, "least_direct_gap_eV": 0.37, "density_g_per_cm3": 8.43, "volume_Å3_per_atom": 12.64, "magnetic_order": "antiferromagnetic", "kind_of_order_is_decided_in_this_method": true, "net_moment_μB_per_formula_unit": 0.0, "formation_energy_with_spin_orbit_eV_per_atom": -0.615, "band_gap_with_spin_orbit_eV": 0.0, "dimensions_of_bonding": 3, "is_polar": false, "nearest_neighbours_Å": {"Pu–H": 2.32, "Ac–H": 2.48, "H–H": 2.5}, "neighbours": {"Ac": "12 H at 2.48 to 2.81 Å, 7 Ac (4 at 3.97, 2 at 4.08 and 1 at 4.14 Å) and 5 Pu (1 at 4.00 and 4 at 4.04 Å) [distorted AcH₁₂ anticuboctahedron]", "Pu": "12 H (4 at 2.32, 4 at 2.46 and 4 at 2.93 Å) [distorted PuH₁₂ cuboctahedron]", "H1": "2 Pu at 2.46 Å and 2 Ac at 2.52 Å", "H2": "8 H (4 at 2.50, 2 at 2.51 and 2 at 2.54 Å), 4 Ac (2 at 2.78 and 2 at 2.81 Å) and 2 Pu at 2.93 Å", "H3": "1 Pu at 2.32 Å and 3 Ac (2 at 2.48 and 1 at 2.58 Å)"}, "lowest_mixture_of_other_formulas": [{"formula": "AcH3", "space_group": "Fm-3m", "share_of_atoms": 0.727, "formation_energy_eV_per_atom": -0.675, "structure_is_from": "the Materials Project"}, {"formula": "PuH2", "space_group": "Fm-3m", "share_of_atoms": 0.273, "formation_energy_eV_per_atom": -0.638, "structure_is_from": "the Materials Project"}], "energy_above_that_mixture_meV_per_atom": 37}, "notes_on_the_results": {"notes": ["Through its 12 H, Ac shares faces with 6 Ac and 5 Pu, an edge with 1 Ac, and corners with 2 Ac and 2 Pu. Through its 12 H, Pu shares faces with 10 Ac and 2 Pu, and corners with 4 Ac.", "Its gap is called direct or indirect in the zone of the magnetic cell, which is twice as large as the crystal's primitive cell and folds its bands. r²SCAN puts the filled 5f levels of plutonium too high and the empty ones too low, so the real gap may be much wider than r²SCAN's.", "With spin–orbit coupling any gap is at most 0.03 eV."]}, "run_times": {"relaxation_and_ground_state": ["The learned potential PET-OMat, first guess at the structure, which DFT may not use (11 atoms): 6 s on 4 vCPUs (Intel Xeon).", "r²SCAN single point, 2 runs (11 atoms, spin-polarised): 28 s (64 k-points) and 40 s (320 k-points, light settings) on 4 vCPUs (Intel Xeon).", "r²SCAN single point, 10 runs (spin-polarised): from 9 s (11 atoms, 480 k-points, light settings) to 39 s (22 atoms, 240 k-points, light settings) on 16 vCPUs, summing to 3.9 min.", "r²SCAN relaxation, 2 runs (spin-polarised): 47 s (11 atoms, 320 k-points, 8 steps) and 52 s (22 atoms, 144 k-points, 7 steps) on 16 vCPUs (AMD EPYC).", "r²SCAN single point with band energies, 3 runs (22 atoms, spin-polarised): from 11 s (36 k-points, bands at 13 k-points) to 41 s (144 k-points, bands at 126 k-points) on 16 vCPUs (Intel Xeon), summing to 78 s.", "r²SCAN+SOC single point with band energies (22 atoms, 36 k-points, bands at 13 k-points): 47 s on 16 vCPUs (AMD EPYC).", "Together these used 2.1 vCPU-hours."]}}